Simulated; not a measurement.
{"formula": "La3TiSb5", "space_group": "P6_3/mcm", "property": "vacancy", "of": {"defect": "La vacancy", "charge": 0}, "method": {"name": "r²SCAN+rVV10 supercell, relaxed in a fixed cell", "program": "dft", "known_error": "In 25 pure metals the vacancy's energy was 0.3 eV from the measured one on average and up to 1.1 eV off; no alloy or metallic compound was checked, and of magnetic compounds only two oxides, whose O vacancies were 0.3 and 0.9 eV too high."}, "notes": ["It is in a supercell of 54 atoms that repeats every 9.6 Å.", "In the compound the chemical potential of La is at most its element's, and wherever it is lower, the vacancy costs less by as much.", "The values leave out spin–orbit coupling."], "caution": "Some of these results are doubtful; see the notes after them.", "structure": {"cell": {"a": 9.566, "c": 6.278}, "sites": [["La", "6g", 0.3819, 0, 0.25], ["Ti", "2b", 0, 0, 0], ["Sb", "4d", "1/3", "2/3", 0], ["Sb", "6g", 0.7518, 0, 0.25]], "relaxed_in": "r²SCAN+rVV10", "starting_structure": "a calculated one from the Materials Project"}, "values": {"formation_energy_with_its_atom_put_in_its_element_eV": 4.27, "the_same_with_no_atom_moved_eV": 4.54, "element_as": "double hcp La (space group P6_3/mmc)", "change_of_net_moment_muB": 0.0}, "ground_state": {"method": "r²SCAN+rVV10", "program": "dft", "energy_above_hull_meV_per_atom": 0, "magnetic_order": "none"}, "notes_on_the_results": {"notes": ["The energy with no atom moved is rough, since it adds the gain by relaxing as found on the relaxation's coarser k-points.", "Relaxing moves the nearest atoms: 9 Sb by between 0.14 Å inwards and 0.08 Å outwards.", "The final run's finer k-points lowered the vacancy's energy by 0.13 eV, which is included. A learned potential (PET-OMat) gave DFT its first guess, and found no other low minimum by pushing the atoms around this vacancy."]}, "run_times": {"this_property": ["The learned potential PET-OMat, relaxations of a supercell with a vacancy (53 atoms, 1 defect position): 24 s on 16 vCPUs (Intel Xeon).", "r²SCAN+rVV10 relaxation in a fixed cell, 2 runs (18 k-points): 37 s (53 atoms, 4 steps) and 1.9 min (54 atoms, 5 steps) on 16 vCPUs.", "r²SCAN+rVV10 single point, 5 runs: from 22 s (53 atoms, 18 k-points) to 2.6 min (53 atoms, 18 k-points, spin-polarised) on 16 vCPUs, summing to 5.9 min.", "r²SCAN+rVV10 single point (18 atoms, 54 k-points): 37 s on 4 vCPUs (Intel Xeon).", "Together these used 2.4 vCPU-hours.", "Its runs, timed or not, include those on the perfect crystal, but not any shared ones behind its element's energy."]}}